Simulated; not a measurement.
{"title": "H* + H* → H₂(g), at two neighbouring top atoms (Ge–H and Ge–H) on H-covered Si(111)", "sort": "recombinative desorption", "process": "epitaxy on Si from the vapour, or its doping, pretreatment or contamination", "equation": "H* + H* → H₂(g)", "surface": "H-covered Si(111): unreconstructed. Each dangling bond bears H. The site is two neighbouring top atoms (Ge and Ge), which each bear H. In the equation, * marks a group on the surface.", "series": [{"series": "recombinative desorption, as the face changes (reaction: H* + H* → H₂(g); crystal: Si; cover of the other sites: H; site's atoms: Ge and Ge)", "what_changes": "the face", "here": "(111), at two neighbouring top atoms (Ge–H and Ge–H)"}, {"series": "recombinative desorption, as the site's atoms change (reaction: H* + H* → H₂(g); crystal: Si; face: (111); cover of the other sites: H; site: two neighbouring top atoms)", "what_changes": "the site's atoms", "here": "at two neighbouring top atoms (Ge–H and Ge–H)"}, {"series": "recombinative desorption, as the reaction changes (crystal: Si; face: (111); cover of the other sites: H; site: two neighbouring top atoms; site's atoms: Ge and Ge)", "what_changes": "the reaction", "here": "H* + H* → H₂(g), at two neighbouring top atoms (Ge–H and Ge–H)"}], "method": {"slab": "The slab has 8 atomic layers, and was built at the bulk's r²SCAN+rVV10 lattice constants. Its lowest two layers are held, as is the underside's ending of H. The top's reconstruction and cover were chosen, and weren't tested against others. For this record DFT relaxed all but the 27 held atoms of the slab's 90 (Ge₂Si₇₀H₁₈), in a periodic cell of 11.53 by 11.53 Å at 120° (1.15 nm²) that is 27.5 Å high.", "dft": "Plane-wave PAW DFT in our DFT code, with a cutoff of 510 eV (around which the plane waves fade out), a 2×2 mesh of k-points shifted from Γ by 0.5 and 0.5 of a step, Gaussian smearing of 0.02 eV and a dipole correction. Each gas is one molecule in a box, at the same cutoff. Structures were converged on r²SCAN+rVV10's own forces, to 0.03 eV/Å unless a doubt says otherwise, by our optimiser, in which a learned potential only chooses the next point. Each energy is then a single point with a search for lower electronic states, magnetic ones included. The values in HSE06-D3(BJ), rev-vdW-DF2 and RPBE are such single points on r²SCAN+rVV10's structures, and not those methods' own minima or saddles. RPBE has no dispersion term, so can put a state that dispersion binds, as it does a large adsorbed molecule, far too high.", "search": "Paths were searched with the potential PET-MAD (PET-MAD-S 1.6, learned from r²SCAN without spin), with D3(BJ) added. From 1 choice of reacting atoms it relaxed 95 poses with the bonds half made, tried to climb from 1 of them to saddles, and drove the bonds from 10 other starts, and found 11 paths, repeats included. One of the lowest paths was then tried in DFT. Each saddle has a negative curvature in DFT, and was followed down on both sides. A lower path, or another reaction altogether, may exist.", "zero_point_terms": "They are harmonic, from the vibrations of 9 atoms at and around the reacting bonds, with all the others held. Each is for r²SCAN+rVV10's own states, and needn't suit a method whose value is between others."}, "known_errors": ["This sort of step missed our check against measurements. Against 6 measured barriers to the desorption of H₂ from Si, Ge and diamond, and of HCl and HBr from Ge, with zero-point terms added and the lowest of our mechanisms for each, r²SCAN+rVV10 was off by 0.33 eV on average (15% of their mean size), and too high in 4. On the same structures the error was 0.34 eV (15%) in HSE06-D3(BJ), 0.43 eV (19%) in rev-vdW-DF2, 0.49 eV (21%) in RPBE. Of 8 differences over 0.3 eV between those cases, r²SCAN+rVV10 had the right sign in 8, and was off by 0.63 eV (39%) on average. Most of the references rest on desorption peaks with an assumed prefactor, and are uncertain by about 15%. The largest misses, on diamond, are each for one mechanism. ", "In 94 random steps of this kind, a second search with two to four times the tries found a path more than 0.1 eV lower, or one with no barrier, in 6, where barriers averaged 1.0 eV. Six slower ones hadn't ended, and neither search can find a mechanism that wasn't among its routes.", "On our structures, mostly of non-metals, VASP's single points repeated 133 of r²SCAN+rVV10's barriers to 0.008 eV on average (1% of their mean size), and 159 reaction energies to 0.012 eV (1%). A finer k-mesh moved such values by under 0.01 eV on average (under 1%), and by 0.17 eV at most.", "Energies are electronic ones, extrapolated to no smearing, with no zero-point, thermal or entropy terms and no spin–orbit coupling. They hold for this slab and coverage, and the slab's size wasn't varied for this case."], "reacting_bonds": {"site_and_mechanism": "the two groups join and leave", "bonds_to_form": ["H89–H90"], "bonds_to_break": ["Ge5–H89", "Ge1–H90"]}, "outcome": "One saddle was found on the path.", "values": [{"quantity": "barrier", "definition": "The energy of the saddle less that of the surface before the step.", "eV": {"r²SCAN+rVV10": 1.86, "HSE06-D3(BJ)": 1.9, "rev-vdW-DF2": 1.57, "RPBE": 1.64}, "agreement": "The slab's 3 methods with dispersion span 0.33 eV, or 18% of r²SCAN+rVV10's value.", "zero_point_term_to_add_eV": {"r²SCAN+rVV10": -0.09}}, {"quantity": "reverse barrier", "definition": "The energy of the saddle less that of the path's end.", "eV": {"r²SCAN+rVV10": 0.12, "HSE06-D3(BJ)": 0.15, "rev-vdW-DF2": -0.03, "RPBE": 0.11}, "agreement": "The slab's 3 methods with dispersion lie on both sides of zero, and span 0.18 eV, or 150% of r²SCAN+rVV10's value.", "zero_point_term_to_add_eV": {"r²SCAN+rVV10": 0.02}}, {"quantity": "largest rise", "definition": "Each method's own largest rise from one state to a later one, between the reactants and the products, among the states that it calculated. In r²SCAN+rVV10 it's from the surface before the step to the saddle.", "eV": {"r²SCAN+rVV10": 1.86, "HSE06-D3(BJ)": 1.9, "rev-vdW-DF2": 1.66, "RPBE": 1.64}, "agreement": "The slab's 3 methods with dispersion span 0.24 eV, or 13% of r²SCAN+rVV10's value.", "zero_point_term_to_add_eV": {"r²SCAN+rVV10": -0.09}}, {"quantity": "reaction energy", "definition": "The energy of the products apart less that of the surface before the step. It's negative where the step releases energy. The surface after is the lowest of 3 relaxed forms.", "eV": {"r²SCAN+rVV10": 1.77, "HSE06-D3(BJ)": 1.82, "rev-vdW-DF2": 1.66, "RPBE": 1.49}, "agreement": "The slab's 3 methods with dispersion agree on the sign, and span 0.16 eV, or 9% of r²SCAN+rVV10's value. RPBE, without dispersion, has the same sign as r²SCAN+rVV10.", "zero_point_term_to_add_eV": {"r²SCAN+rVV10": -0.14}}, {"quantity": "reaction energy before anything leaves", "definition": "The energy of the path's end less that of the surface before the step.", "eV": {"r²SCAN+rVV10": 1.73, "HSE06-D3(BJ)": 1.75, "rev-vdW-DF2": 1.6, "RPBE": 1.53}, "agreement": "The slab's 3 methods with dispersion agree on the sign, and span 0.15 eV, or 9% of r²SCAN+rVV10's value. RPBE, without dispersion, has the same sign as r²SCAN+rVV10.", "zero_point_term_to_add_eV": {"r²SCAN+rVV10": -0.1}}, {"quantity": "desorption energy of what leaves", "definition": "The energy of the products apart less that of the path's end. It includes the surface's relaxation afterwards, and no barrier to it was searched for.", "eV": {"r²SCAN+rVV10": 0.04, "HSE06-D3(BJ)": 0.07, "rev-vdW-DF2": 0.07, "RPBE": -0.04}, "agreement": "The slab's 3 methods with dispersion agree on the sign, and span 0.03 eV. RPBE, without dispersion, has the opposite sign to r²SCAN+rVV10.", "zero_point_term_to_add_eV": {"r²SCAN+rVV10": -0.03}}], "rate_constants": {"about": "log₁₀ of rates in s⁻¹ over one saddle at one site, by harmonic transition-state theory. Each takes its method's energies, and r²SCAN+rVV10's quantum vibrations of the atoms that the zero-point terms cover, with those under 50 cm⁻¹ raised to that. The spread is that of the methods with dispersion. It isn't the whole error, since tunnelling, other paths, anharmonic motion and the other atoms' entropy are left out. None is given where a barrier is too low for the theory, or from a molecule that the method binds by under 3kT. They haven't been checked against measurements, and aren't rates of growth or etching.", "tables": [{"of": "From the surface before the step over the saddle.", "rates": [{"celsius": 400, "log10_per_second": {"r²SCAN+rVV10": 0.3, "HSE06-D3(BJ)": 0.0, "rev-vdW-DF2": 2.5, "RPBE": 1.9}, "spread_in_decades": 2.5}, {"celsius": 600, "log10_per_second": {"r²SCAN+rVV10": 3.5, "HSE06-D3(BJ)": 3.2, "rev-vdW-DF2": 5.1, "RPBE": 4.7}, "spread_in_decades": 1.9}, {"celsius": 800, "log10_per_second": {"r²SCAN+rVV10": 5.4, "HSE06-D3(BJ)": 5.2, "rev-vdW-DF2": 6.8, "RPBE": 6.4}, "spread_in_decades": 1.6}, {"celsius": 1000, "log10_per_second": {"r²SCAN+rVV10": 6.8, "HSE06-D3(BJ)": 6.6, "rev-vdW-DF2": 8.0, "RPBE": 7.7}, "spread_in_decades": 1.4}]}]}, "states": {"about": "All of these are r²SCAN+rVV10's, unless a key names another method. An atom's number is its place in the cell, and a bonded neighbour is any atom within about 1.3 times the sum of the covalent radii, which at a saddle can be a mere contact. Energies count from the surface before the step, with any arriving gas far away. An imaginary wavenumber is from DFT's curvature along a direction that the optimiser's model gave, so its size is a lower limit. Stiff vibrations are the harmonic ones above 1300 cm⁻¹, of the atoms around the reacting bonds alone. Bader's charges are left out where their basins were doubtful, and on a slab with covalent bonds between like atoms, where their signs can mislead. Löwdin's are on another scale, and are too positive by the electrons that their orbitals miss, as their mean shows. Atoms' moments are Hirshfeld's. A slab's gap and edges are those of the whole thin slab at its k-points, surface states and underside included, so they aren't the material's own. Those points omit Γ, so they can overstate even the slab's gap, and serve only to compare states. Where a molecule has no bound empty level, its LUMO is a state of its box. The dipole is the whole cell's, and is positive where its positive end is on top.", "in_order": [{"state": "the surface before the step", "is": "a minimum", "energy_eV": 0.0, "lengths_Å": {"H89–H90": 3.86, "Ge5–H89": 1.54, "Ge1–H90": 1.54}, "stiff_vibrations_per_cm": [2051, 2055], "bonded_neighbours_Å": {"Ge1": "H90 1.54, Si14 2.37, Si10 2.37, Si13 2.38", "Ge5": "H89 1.54, Si14 2.37, Si18 2.37, Si17 2.38", "H89": "Ge5 1.54", "H90": "Ge1 1.54"}, "loewdin_charges_e": {"Ge1": 0.02, "Ge5": 0.02, "H89": -0.02, "H90": -0.02, "mean of all atoms": 0.04}, "gap_eV": {"r²SCAN+rVV10": 1.25, "HSE06-D3(BJ)": 1.67}, "band_edges_from_the_vacuum_eV": {"r²SCAN+rVV10": {"highest_filled": -4.98, "lowest_empty": -3.73}, "HSE06-D3(BJ)": {"highest_filled": -5.2, "lowest_empty": -3.54}}, "dipole_e_Å": -0.01}, {"state": "the path's start", "is": "a minimum", "energy_eV": 0.0, "lengths_Å": {"H89–H90": 3.85, "Ge5–H89": 1.54, "Ge1–H90": 1.54}}, {"state": "the saddle", "is": "a saddle", "energy_eV": 1.86, "lengths_Å": {"H89–H90": 0.82, "Ge5–H89": 2.2, "Ge1–H90": 2.19}, "angles_deg": {"Ge5–H89–H90": 132, "Ge1–H90–H89": 131}, "imaginary_wavenumber_per_cm": 415, "stiff_vibrations_per_cm": [2716], "bonded_neighbours_Å": {"Ge1": "Si14 2.35, Si13 2.38, Si10 2.38", "Ge5": "Si14 2.35, Si17 2.38, Si18 2.38", "H89": "H90 0.82", "H90": "H89 0.82"}, "loewdin_charges_e": {"Ge1": -0.06, "Ge5": -0.07, "H89": 0.02, "H90": 0.02, "mean of all atoms": 0.04}, "moments_muB": {"cell": 0.0, "Ge1": -0.19, "Ge5": 0.19}, "gap_eV": {"r²SCAN+rVV10": 0.84, "HSE06-D3(BJ)": 1.25}, "dipole_e_Å": -0.05}, {"state": "the path's end", "is": "a minimum", "energy_eV": 1.73, "lengths_Å": {"H89–H90": 0.75, "Ge5–H89": 3.12, "Ge1–H90": 3.12}, "stiff_vibrations_per_cm": [4331], "bonded_neighbours_Å": {"Ge1": "Si14 2.36, Si10 2.36, Si13 2.37", "Ge5": "Si14 2.36, Si18 2.36, Si17 2.37", "H89": "H90 0.75", "H90": "H89 0.75"}, "loewdin_charges_e": {"Ge1": -0.06, "Ge5": -0.06, "H89": 0.03, "H90": 0.03, "mean of all atoms": 0.04}, "moments_muB": {"cell": 0.0, "Ge1": -0.52, "Ge5": 0.52}, "gap_eV": {"r²SCAN+rVV10": 0.91, "HSE06-D3(BJ)": 1.32}, "dipole_e_Å": -0.03}, {"state": "the surface after the step", "is": "a minimum", "bonded_neighbours_Å": {"Ge1": "Si14 2.36, Si10 2.36, Si13 2.37", "Ge5": "Si14 2.36, Si18 2.36, Si17 2.37"}, "loewdin_charges_e": {"Ge1": -0.05, "Ge5": -0.05, "mean of all atoms": 0.04}, "moments_muB": {"cell": 0.0, "Ge1": -0.55, "Ge5": 0.55}, "gap_eV": {"r²SCAN+rVV10": 0.91, "HSE06-D3(BJ)": 1.32}, "band_edges_from_the_vacuum_eV": {"r²SCAN+rVV10": {"highest_filled": -5.02, "lowest_empty": -4.11}, "HSE06-D3(BJ)": {"highest_filled": -5.22, "lowest_empty": -3.9}}, "dipole_e_Å": -0.03}, {"state": "the leaving gas", "is": "a molecule of H₂", "lengths_Å": {"H89–H90": 0.74}, "stiff_vibrations_per_cm": [4432], "bonded_neighbours_Å": {"H89": "H90 0.74", "H90": "H89 0.74"}, "loewdin_charges_e": {"H89": 0.04, "H90": 0.04, "mean of all atoms": 0.04}, "homo_lumo_gap_eV": {"r²SCAN+rVV10": 10.91, "HSE06-D3(BJ)": 11.49}}]}, "structures": {"about": "Positions in Å of the reacting groups and the atoms that hold them, with the vacuum along +z. The slab is periodic in its plane, so two bonded atoms may be printed a cell apart. The minima and saddles are r²SCAN+rVV10's.", "the path's start": "Ge1 0.00 2.21 17.69; Ge5 1.93 5.55 17.69; Si10 0.00 -0.03 16.90; Si13 -1.94 3.34 16.90; Si14 1.95 3.31 16.90; Si17 -0.02 6.67 16.90; Si18 3.87 6.67 16.90; H89 1.93 5.55 19.22; H90 0.00 2.21 19.22", "the saddle": "Ge1 0.06 2.25 17.65; Ge5 1.92 5.48 17.67; Si10 0.01 -0.03 16.95; Si13 -1.92 3.34 16.90; Si14 1.98 3.30 16.81; Si17 0.00 6.65 16.90; Si18 3.87 6.66 16.95; H89 0.98 4.33 19.29; H90 0.57 3.62 19.29", "the path's end": "Ge1 0.00 2.19 17.65; Ge5 1.94 5.56 17.64; Si10 0.01 -0.04 16.89; Si13 -1.94 3.34 16.91; Si14 1.95 3.31 16.93; Si17 -0.02 6.67 16.91; Si18 3.88 6.67 16.89; H89 1.02 4.29 20.34; H90 0.65 3.64 20.34"}, "run_times": ["relaxations with the learned potential PET-MAD and D3(BJ) (90 atoms): 20 s on 8 vCPUs (AMD EPYC).", "search for the step's paths with the learned potential PET-MAD and D3(BJ) (90 atoms): 390 s on 16 vCPUs (AMD EPYC).", "r²SCAN+rVV10 relaxation in our DFT code, with the learned potential PET-MAD choosing the steps, 4 runs (88 to 90 atoms): 57 to 200 s each on 16 vCPUs (AMD EPYC, Intel Xeon).", "r²SCAN+rVV10 single point in our DFT code, with a search for lower electronic states, 8 runs (88 to 90 atoms): 86 to 206 s each on 16 vCPUs (AMD EPYC, Intel Xeon).", "r²SCAN+rVV10 search for saddles and their ends in our DFT code, with the learned potential PET-MAD choosing the steps (90 atoms): 898 s on 16 vCPUs (AMD EPYC).", "r²SCAN+rVV10 relaxation of a molecule in our DFT code, with the learned potential PET-MAD choosing the steps (2 atoms): 21 s on 8 vCPUs (AMD EPYC).", "r²SCAN+rVV10 single point of a molecule in our DFT code, with a search for lower electronic states (2 atoms): 19 s on 8 vCPUs (AMD EPYC).", "rev-vdW-DF2 single point of a molecule in our DFT code, with a search for lower electronic states (2 atoms): 13 s on 8 vCPUs (AMD EPYC).", "RPBE single point of a molecule in our DFT code, with a search for lower electronic states (2 atoms): 7 s on 8 vCPUs (AMD EPYC).", "HSE06-D3(BJ) single point of a molecule in our DFT code, with a search for lower electronic states (2 atoms): 13 s on 8 vCPUs (AMD EPYC).", "rev-vdW-DF2 single point in our DFT code, with a search for lower electronic states (90 atoms): 47 s on 16 vCPUs (Intel Xeon).", "RPBE single point in our DFT code, with a search for lower electronic states (90 atoms): 49 s on 16 vCPUs (AMD EPYC).", "HSE06-D3(BJ) single point in our DFT code, with a search for lower electronic states (90 atoms): 17 s on one H200.", "rev-vdW-DF2 single points on 3 structures in our DFT code, with a search for lower electronic states (90 atoms): 320 s on 16 vCPUs (AMD EPYC).", "RPBE single points on 3 structures in our DFT code, with a search for lower electronic states (90 atoms): 360 s on 16 vCPUs (AMD EPYC).", "HSE06-D3(BJ) single points on 3 structures in our DFT code, with a search for lower electronic states (90 atoms): 60 s on one H200.", "r²SCAN+rVV10 force constants by finite differences in our DFT code, 4 runs (88 to 90 atoms): 427 to 2,717 s each on 16 vCPUs (AMD EPYC, Intel Xeon).", "r²SCAN+rVV10 force constants by finite differences in our DFT code (2 atoms): 27 s on 8 vCPUs (AMD EPYC)."]}